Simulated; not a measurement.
{"formula": "TlSr4Fe2O9", "space_group": "Fmm2", "property": "altermagnetism and spin splitting", "method": {"name": "r²SCAN+U (U = 2.5 eV on Fe)", "program": "The DFT code and BoltzTraP2 26.3.1", "known_error": "Its classing of a given order agreed with a second analysis for all 137 antiferromagnets in our tests, and r²SCAN overstated the largest splitting by 40% in the one metal that we set against photoemission (Yang et al., arXiv:2405.12575)."}, "notes": ["These values belong to the calculated collinear order, which may well not be the real one, and another order would have others.", "The remaining notes are on the crystal's structure and ground state.", "r²SCAN+U can choose the wrong magnetic order, or give one to a crystal that really has none."], "caution": "The crystal's structure or ground state is in some doubt; see the notes after the results.", "values": {"is_altermagnet": true, "largest_spin_moment_within_a_sphere_μB": 3.63, "wave_type": "d", "mean_splitting_in_the_top_1_eV_of_filled_states_eV": 0.003, "mean_splitting_in_the_bottom_1_eV_of_empty_states_eV": 0.0, "largest_splitting_in_those_filled_states_eV": 0.044, "largest_spin_polarisation_of_a_current_percent": null, "is_clearly_below_other_sorts_of_order": false, "best_other_order_less_best_altermagnet_meV_per_magnetic_atom": 1.2}, "structure": {"cell": {"a": 5.352, "b": 30.414, "c": 5.38}, "sites": [["Tl", "4a", 0, 0, 0], ["Sr", "8c", 0, 0.0818, 0.4713], ["Sr", "8c", 0, 0.2052, 0.4703], ["Fe", "8c", 0, 0.1483, 0.9703], ["O", "4a", 0, 0, 0.4333], ["O", "8c", 0, 0.0683, 0.9635], ["O", "8c", 0, 0.2127, 0.9701], ["O", "16e", 0.2497, 0.1428, 0.2204]], "relaxed_in": "r²SCAN+U (U = 2.5 eV on Fe)", "starting_structure": "a calculated one from the Materials Project"}, "ground_state": {"method": "r²SCAN+U", "program": "dft", "energy_above_hull_meV_per_atom": 1, "magnetic_order": "antiferromagnetic", "kind_of_order_is_decided_in_this_method": false}, "notes_on_the_results": {"notes": ["In the calculated order, spins are parallel out to 5.38 Å, and opposed in all of the Fe–Fe pairs at 6.74 Å and in none at 7.59 Å. The real crystal's pattern can be another.", "It is an altermagnet, of d-wave type. No translation or inversion takes one spin's atoms to the other's, but a twofold rotation does. So the two spins' bands are split, with a sign that changes across two surfaces through Γ. Of the orders that were searched, the best that isn't an altermagnet lies within 4 meV per Fe of it, which is too close to rank. An order that alternates from cell to cell is no altermagnet. For each of the 4 distinct ways to double the cell, the one that is most like this order was also run, with no atom moved from this order's own relaxed structure. The lowest of those, which alternates across the (010) planes, lies within 4 meV per Fe of it, which is too close to rank. The energy that is given for the best other order counts the lowest of the doubled cells too.", "The splittings leave out spin–orbit coupling, and are between each band and the same band of the other spin at its k-point. A mean splitting is over a mesh of 1,009 k-points that is skewed to keep off the planes where symmetry allows no splitting. The largest splitting found in the top 1 eV of the filled states is 0.044 eV, between −0.95 and −0.90 eV from the Fermi level, at a point near k = (0, 0.33, 0.23). Bands are paired in order of energy, which understates a splitting where they cross. By BoltzTraP2, at 300 K and with one relaxation time for both spins, a current is polarised by 0% at most, which is less than the k-mesh resolves. Here k is in the reciprocal axes of the conventional cell.", "The remaining notes are on the crystal's structure and ground state.", "The magnetic order is undecided, since the lowest states are too close to rank with confidence.", "The crystal comes out as a metal with its U, which suits insulators: a U favours moments, and an order of charges or orbitals that would open a gap can be missed."]}, "run_times": {"this_property": ["r²SCAN+U single point with band energies (16 atoms, 480 k-points, bands at 504 k-points, spin-polarised): 4.8 min on 16 vCPUs (Intel Xeon).", "BoltzTraP2, band interpolation and Boltzmann transport for one spin (16 atoms, 2 bands, 260 irreducible k-points): 5 s on 16 vCPUs (Intel Xeon).", "r²SCAN+U single point, 5 runs (spin-polarised): from 27 s (16 atoms, 200 k-points) to 1.9 min (32 atoms, 100 k-points) on 16 vCPUs (Intel Xeon), summing to 6.2 min.", "Together these used 3.0 vCPU-hours."]}}